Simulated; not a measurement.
{"formula": "SrGeN2", "space_group": "I-42d", "property": "band gap under pressure", "method": {"name": "r²SCAN, from cells of slightly less and more volume with the shape and atoms relaxed, at 0 K", "program": "dft", "known_error": "In our tests of r²SCAN on nine mostly stiff crystals without moments, the gap's dE/d ln V was on average 1.0 eV from the measured one and its dE/dP 7 meV per GPa, though a soft crystal's error per GPa can be many times that."}, "notes": ["The remaining notes are on the crystal's structure and ground state.", "The gap in r²SCAN is typically 20 to 30% too narrow, by our tests."], "structure": {"cell": {"a": 5.646, "c": 7.19}, "sites": [["Sr", "4a", 0, 0, 0], ["Ge", "4b", 0, 0, 0.5], ["N", "8d", 0.3499, 0.25, 0.125]], "relaxed_in": "r²SCAN", "starting_structure": "a calculated one from the Open Quantum Materials Database"}, "values": {"gap_slope_with_pressure_meV_per_GPa": 43.5, "gap_slope_with_log_volume_eV": -4.85, "least_direct_gap_slope_with_log_volume_eV": -4.85, "hydrostatic_bulk_modulus_GPa": 111}, "ground_state": {"method": "r²SCAN", "program": "dft", "energy_above_hull_meV_per_atom": 23, "band_gap_eV": 3.23, "magnetic_order": "none"}, "notes_on_the_results": {"notes": ["With 2% less and more volume (steps of 0.02 in ln V), and the shape and atoms relaxed, the pressure changes by +2.32 and −2.14 GPa, which is a bulk modulus of 111 GPa. Each 1% of volume changes a by 0.13% and c by 0.73%.", "The r²SCAN gap changes by +97 meV when squeezed and by −97 meV when stretched, so dE/d ln V is −4.85 eV and dE/dP is 43.5 meV per GPa.", "The gap stays direct, so the least direct gap has nearly the same slope.", "The remaining notes are on the crystal's structure and ground state.", "The crystal lies 23 meV per atom above another structure of this formula, one from Alexandria in space group C2/c."]}, "run_times": {"this_property": ["r²SCAN relaxation in a fixed cell, 5 runs (8 atoms, 7×7×7 k-mesh): from 8 s (1 step) to 18 s (3 steps) on 4 vCPUs (Intel Xeon), summing to 59 s.", "r²SCAN single point with band energies, 3 runs (8 atoms, 72 k-points): from 6 s (bands at 37 k-points) to 6 s (bands at 29 k-points) on 4 vCPUs (Intel Xeon), summing to 18 s.", "Together these used 5.1 vCPU-minutes."]}}